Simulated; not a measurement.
{"formula": "KAgZrSeS2", "space_group": "P2_1/m", "property": "Bader charges", "method": {"name": "r²SCAN, with Bader's analysis of the density", "program": "our DFT code", "known_error": "In our tests on over 100 crystals, our DFT code's and VASP's mean charges of an element differed by 0.01 e in the median, and by about 0.3 e at most, in perchlorates, where our DFT code's match a calculation with all the electrons."}, "notes": ["Sites are numbered by element in the order of the structure's list, and are given only where an element's atoms differ by 0.05 e or more.", "A Bader charge is not an oxidation state: in a salt it's usually smaller, and in an alloy it also counts how the atoms share the space.", "Our own script averages the atoms' charges, and gives any maximum of the density on a bond between two like atoms of a non-metal or metalloid to those atoms.", "The remaining notes are on the crystal's structure and ground state.", "r²SCAN puts Cu's and Ag's filled d levels too high, so such a compound's gap is typically 0.6 to 1.1 eV too narrow, and can close."], "values": {"mean_charges_e": {"K": 0.84, "Ag": 0.2, "Zr": 2.16, "Se": -0.85, "S": -1.17}, "charges_of_unlike_sites_e": {"S1": -1.12, "S2": -1.22}, "mean_basin_volumes_Å3": {"K": 21.4, "Ag": 19.1, "Zr": 12.8, "Se": 33.8, "S": 29.5}}, "structure": {"cell": {"a": 8.313, "b": 3.88, "c": 9.579, "beta": 108.85}, "sites": [["K", "2e", 0.2264, 0.25, 0.2522], ["Ag", "2e", 0.0742, 0.25, 0.6056], ["Zr", "2e", 0.6814, 0.25, 0.1544], ["Se", "2e", 0.7272, 0.25, 0.4424], ["S", "2e", 0.1224, 0.25, 0.8756], ["S", "2e", 0.5398, 0.25, 0.8666]], "relaxed_in": "r²SCAN", "starting_structure": "a calculated one from the Open Quantum Materials Database"}, "ground_state": {"method": "r²SCAN", "program": "our DFT code", "energy_above_hull_meV_per_atom": 0, "magnetic_order": "none"}, "run_times": {"this_property": ["Our DFT code, r²SCAN single point with Bader charges (12 atoms, 140 k-points): 69 s on 4 vCPUs (Intel Xeon)."]}}